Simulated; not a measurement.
{"formula": "K2CaCeSe4", "space_group": "P2/m", "property": "effective masses", "method": {"name": "r²SCAN+rVV10 without spin–orbit coupling or phonons, as the bare bands' conductivity masses, averaged over each edge's carriers at 300 K", "program": "The DFT code and BoltzTraP2 26.3.1"}, "notes": ["A carrier's mass is the harmonic mean over directions.", "The distance to the next band is the least at one k-point, among the states within 0.1 eV of the edge.", "Values are capped at 50 mₑ. A heavier mass is only rough, and the interpolation's noise can make it far too light.", "Coordinates of k are in the reciprocal axes of the conventional cell.", "The remaining notes are on the crystal's structure and ground state.", "r²SCAN leaves the 4f electron of trivalent Ce at the Fermi level, which can make an insulator a metal. A partly filled 4f shell has several states in r²SCAN, and a calculation can end in one that is up to 0.1 eV per atom above the lowest."], "caution": "Some of these results are doubtful; see the notes after them.", "values": {"electron_mass_mₑ": 35, "electron_masses_by_direction_mₑ": {"along b": 12, "at 9° from the normal to the bc plane": "over 50", "at 9° from c": "over 50"}, "electron_density_of_states_mass_mₑ": 38, "effective_density_of_conduction_states_at_300_K_per_cm3": 5.9e+21, "conduction_bottom_at": "zone-boundary point k = (0.5, 0.5, 0)", "distance_to_the_next_conduction_band_eV": 0.0, "hole_mass_mₑ": 1.6, "hole_masses_by_direction_mₑ": {"at 17° from the normal to the bc plane": 0.99, "along b": 1.5, "at 17° from c": 5.2}, "hole_density_of_states_mass_mₑ": 2.1, "effective_density_of_valence_states_at_300_K_per_cm3": 7.7e+19, "valence_top_at": "zone-boundary point k = (0.5, 0, −0.5)", "distance_to_the_next_valence_band_eV": 0.03}, "structure": {"cell": {"a": 7.332, "b": 4.297, "c": 7.902, "beta": 108.08}, "sites": [["K", "1a", 0, 0, 0], ["K", "1e", 0.5, 0.5, 0], ["Ca", "1f", 0, 0.5, 0.5], ["Ce", "1g", 0.5, 0, 0.5], ["Se", "2m", 0.249, 0, 0.7081], ["Se", "2n", 0.2724, 0.5, 0.2915]], "relaxed_in": "r²SCAN+rVV10", "starting_structure": "a calculated one from the Alexandria database"}, "ground_state": {"method": "r²SCAN+rVV10", "program": "dft", "energy_above_hull_meV_per_atom": 6, "magnetic_order": "none"}, "notes_on_the_results": {"notes": ["The conduction band comes within 0.02 eV of its bottom at the zone-boundary point k = (0.5, 0, −0.5) too.", "Electrons, whose edge lies at the zone-boundary point k = (0.5, 0.5, 0): 12.0 mₑ along b, 890 at 9° from the normal to the bc plane and 2100 at 9° from c, with a harmonic mean of 35.5. Their band comes within 0.02 eV of that edge at the zone-boundary point k = (0.5, 0, −0.5), where the gap counts as direct. Their density-of-states mass, with all bands and valleys, is 38.1 mₑ. At the edge's own wavevector, the next band lies 0.03 eV higher. Among the states within 0.1 eV of the edge, that vertical distance falls to zero.", "HSE06 puts a band edge in another valley, so the masses may differ from these.", "The gap of these bands, 0.99 eV, is well under HSE06's with spin–orbit coupling, 1.65, so their edges may be other states than the real ones, or have other shapes.", "The conduction band may be cerium's 4f, which r²SCAN misplaces.", "The remaining notes are on the crystal's structure and ground state.", "At its size, the gap in r²SCAN+rVV10 is typically 20 to 40% too narrow, by our tests, and can be under half the real one.", "Its Ce comes out tetravalent, with no moment, which is doubtful in a compound without N, O, F or Cl: in our tests Ce was trivalent in all 30 such compounds that had a gap and a measured structure, though most of their formulas ask for that. So the real crystal, if it exists, may have moments on Ce, and then a narrower gap or none, whatever the method's usual error."], "on_the_method": {"known_error": "We have no test on bands as narrow as its electrons', whose masses depend strongly on the functional, and whose real carriers often hop as small polarons."}}, "run_times": {"this_property": ["r²SCAN+rVV10 single point with band energies, 5 runs (8 atoms, 100 k-points): from 8 s (bands at 258 k-points) to 12 s (bands at 320 k-points) on 16 vCPUs (AMD EPYC), summing to 50 s.", "BoltzTraP2, band interpolation and Boltzmann transport (8 atoms, 11 bands, 584 irreducible k-points): 15 s on 4 vCPUs (AMD EPYC).", "Together these used 14 vCPU-minutes."]}}